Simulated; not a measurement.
{"formula": "VSi2", "space_group": "P6_422", "property": "a calculation that gave no result", "of": "the elastic constants, and the bulk, shear and Young's moduli, in a hybrid", "method": {"name": "small strains in a hybrid, starting from the crystal as relaxed in r²SCANh", "program": "dft", "in_general": "The crystal is strained slightly along each independent direction, in the hybrid that relaxed it and its own magnetic order. Each cell's atoms are relaxed on a coarse k-mesh, and r²SCAN's change of stress on a fine one corrects for that, except in a magnetic or correlated insulator, or where a strain nearly closes r²SCAN's gap. The moduli are Hill's means at 0 K. The DFT code relaxes the crystal and each strained cell's atoms, and gives the stresses. Our own scripts combine them and fit the constants."}, "notes": ["Its times may leave out other runs that it had begun."], "structure": {"cell": {"a": 4.512, "c": 6.319}, "sites": [["V", "3c", 0.5, 0, 0], ["Si", "6i", 0.1633, 0.3266, 0]], "relaxed_in": "r²SCANh", "starting_structure": "a measured one from the Crystallography Open Database"}, "notes_on_the_results": {"notes": ["The electrons did not reach self-consistency."]}, "run_times": {"this_calculation": ["r²SCAN relaxation in a fixed cell for the elastic constants, 4 runs (9 atoms, 1,521 k-points, spin-polarised, 3 steps): 57 to 83 s each on 16 vCPUs (Intel Xeon), summing to 4.8 min.", "r²SCAN relaxation in a fixed cell for the elastic constants, with its SCF unconverged, 4 runs (9 atoms, 1,521 k-points, spin-polarised, 1 step): 2.5 to 7.1 min each on 16 vCPUs, summing to 21 min.", "Together these used 6.8 vCPU-hours."]}}